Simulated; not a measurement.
{"material": "IrSi on CdS(000-1)", "family": "semiconductors under one contact", "design": {"semiconductor": "CdS", "face": "(000-1)", "contact": "IrSi"}, "name": "IrSi on CdS(000-1)", "semiconductor": "CdS", "semiconductor_face": "(000-1)", "contact": "IrSi", "contact_structure": "MnP type", "contact_space_group": "Pnma", "spin": "none, so any magnetic order is left out", "terminating_element": null, "segregated_element": null, "method": "Periodic cells of alternating semiconductor and contact, each with two interfaces and its own orientation of the contact, which takes the strain. The learned potential PET-MAD chose each cell's endings and arrangement. Our DFT code then relaxed all but the semiconductor's middle in r²SCAN (PAW, 480 eV). A barrier joins r²SCAN's Fermi level to the bulk's HSE06 band edges through the electrostatic potential in that middle, with spin–orbit coupling in the valence edge. It is the named face's, and the interface energy is the mean of that face's and the opposite one's. The interface energy is against the bulk semiconductor and the strained contact, whose strain energy is the learned potential's, at the chemical potentials given, which are in the middle of any range that is left free, and against the pure element for any added atoms. That with no reservoir has each cell at the potentials that favour it least, of those that the two crystals allow. A relaxation has settled once its forces are under 0.12 eV/Å and the next step promises under 0.03 eV, or once they are under 0.35 eV/Å and two steps have gained under 0.03 eV.", "check_against_measurements": {"summary": "The calculated electron barriers were compared with 84 published values, for cleanly laid metals and a few silicides on 16 semiconductors, and their difference between two semiconductors under one contact was 0.42 eV off (root mean square), or 0.38 eV without two partly finished cases. Diamond, SiC, GaN and ZnO were then set aside, as their barriers had been 0.6 to 1.2 eV off in separate checks of changing the contact, and on the other eleven it was 0.30 eV off, against 0.58 eV for predicting none, with barriers that were 0.16 eV too low on average, and nearly 0.4 eV on ZnS, ZnTe and CdTe. The difference between two contacts on one III–V crystal was worse than predicting none, and so was that between two nitrides or other such compounds on Si or Ge. On Ge, counting a later comparison, six of the seven contacts that were calculated under 0.35 eV measure 0.49 to 0.60. The ordered alloys, InAs, GaSb, AlSb, AlP, BP, BAs, BeTe, CdSe, the polar faces of CdS, compound contacts on any of these but Si and Ge, hole barriers, interface energies and the effect of changing the face are unchecked.", "properties": {"electron barrier": {"bar": "missed, with an error in a change of 0.42 eV, against a bar of 0.40 and 1.50 for predicting no change, once two partly finished cases are counted", "least_change_taken_as_resolved": "0.45 eV"}}, "failed": {"a barrier's change between two contacts on one III–V crystal": "an error in a change of 0.22 eV, against a bar of 0.40 and 0.17 for predicting no change", "a barrier's change between two nitrides or other such compounds on Si or Ge": "an error in a change of 0.36 eV, against a bar of 0.40 and 0.26 for predicting no change"}}, "notes": ["with one cell, the barrier is that of the arrangement found, and another search could give a different one", "on this polar face the barrier is rough, as the potential's slope in the semiconductor's middle is followed in a straight line to the face", "every interface is clean and at 0 K; the search lets the outer 3 to 4 Å of each crystal mix, which for a reactive metal can take up most or all of the contact, as that may be only 11 Å thick", "the search is short and can miss the lowest arrangement, and the barriers have no image lowering or band bending", "the k-mesh is shifted to leave out the zone's centre, so states at a band's very edge aren't sampled; a negative barrier means that the Fermi level lies in the band, and its size is rough", "VASP supplied the band edges' small steps from the k-mesh to the true extrema, and the spin–orbit shift", "the search could add or remove outer atoms, so the element that meets the contact needn't be the one that usually ends this face"], "caution": "Some of these results are doubtful; see the notes after them.", "electron_barrier_eV": 0.33, "hole_barrier_eV": 1.83, "hse06_band_gap_eV": 2.16, "interface_energy_J_per_m2": 1.57, "interface_energy_with_no_reservoir_J_per_m2": 2.29, "values_are": "means over the cells", "cells_without_a_result": 0, "barrier_standard_error_eV": 0.14, "barrier_standard_error_is": "from the 0.14 eV by which such a contact's cells usually scatter", "chemical_potentials_against_the_elements_eV": {"Cd": -0.81, "S": -0.81, "Ir": -0.73, "Si": -0.73}, "cells": [{"contact_face": "(001)", "contact_strains_percent": [-0.4, -2.1], "area_angstrom2": 105.4, "formula": "Cd49Ir48S57Si52", "electron_barrier_eV": 0.33, "hole_barrier_eV": 1.83, "interface_energy_J_per_m2": 1.57, "rough_electron_barrier_at_the_opposite_face_eV": 0.21, "k_mesh": [4, 4, 1], "largest_force_eV_per_angstrom": 0.097, "relaxation_settled": true, "thickest_mixed_layer_angstrom": 0.0, "contact_atoms": 100, "contact_atoms_over_3.6_angstrom_from_the_semiconductors": 78, "structure_from_the_learned_potential": {"lattice_angstrom": [[8.341, 7.223, 0.0], [-10.426, 3.612, 0.0], [2.366, 4.177, 39.466]], "species": ["Si", "Si", "Si", "Si", "Si", "Si", "Ir", "Ir", "Ir", "Ir", "Ir", "Ir", "Ir", "Ir", "Ir", "Ir", "Ir", "Ir", "Si", "Si", "Si", "Si", "Si", "Si", "Si", "Si", "Si", "Si", "Si", "S", "S", "S", "S", "S", "S", "S", "S", "Cd", "Cd", "Cd", "Cd", "Cd", "Cd", "Cd", "S", "S", "S", "S", "S", "S", "S", "Cd", "Cd", "Cd", "Cd", "Cd", "Cd", "Cd", "S", "S", "S", "S", "S", "S", "S", "Cd", "Cd", "Cd", "Cd", "Cd", "Cd", "Cd", "S", "S", "S", "S", "S", "S", "S", "Cd", "Cd", "Cd", "Cd", "Cd", "Cd", "Cd", "S", "S", "S", "S", "S", "S", "S", "Cd", "Cd", "Cd", "Cd", "Cd", "Cd", "Cd", "S", "S", "S", "S", "S", "S", "S", "Cd", "Cd", "Cd", "Cd", "Cd", "Cd", "Cd", "S", "S", "S", "S", "S", "S", "S", "Cd", "Cd", "Cd", "Cd", "Cd", "Cd", "S", "S", "S", "S", "S", "S", "S", "Cd", "Si", "Si", "Si", "Si", "Si", "Ir", "Ir", "Ir", "Ir", "Ir", "Ir", "Ir", "Ir", "Ir", "Ir", "Ir", "Ir", "Si", "Si", "Si", "Si", "Si", "Si", "Si", "Si", "Si", "Si", "Si", "Si", "Ir", "Ir", "Ir", "Ir", "Ir", "Ir", "Ir", "Ir", "Ir", "Ir", "Ir", "Ir", "Si", "Si", "Si", "Si", "Si", "Si", "Si", "Si", "Si", "Si", "Si", "Si", "Ir", "Ir", "Ir", "Ir", "Ir", "Ir", "Ir", "Ir", "Ir", "Ir", "Ir", "Ir", "Si", "Si", "Si", "Si", "Si", "Si"], "cartesian_positions_angstrom": [[-1.262, 9.716, -15.892], [-8.611, 5.386, -15.933], [3.999, 7.841, -15.816], [-3.312, 3.551, -15.85], [2.864, 4.847, -15.737], [-2.308, 6.629, -15.715], [-0.309, 0.883, -15.082], [0.726, 3.743, -14.967], [-3.333, 8.818, -14.9], [-4.521, 5.374, -14.703], [1.934, 7.181, -14.682], [-8.084, 3.622, -14.447], [-7.104, 6.456, -14.352], [4.482, 5.926, -14.312], [-1.779, 4.713, -14.327], [-2.848, 1.759, -14.311], [-0.733, 7.951, -14.294], [-5.483, 2.672, -14.15], [-4.908, 7.477, -13.712], [0.295, 5.754, -13.719], [-0.765, 2.59, -13.461], [6.595, 7.05, -13.469], [-6.243, 4.617, -13.086], [1.038, 8.91, -13.053], [1.697, 3.382, -12.769], [-2.349, 8.477, -12.712], [-3.266, 5.148, -12.656], [3.018, 6.49, -12.658], [-4.068, 2.14, -12.404], [-3.71, 7.048, -11.616], [1.477, 5.319, -11.626], [0.216, 2.425, -11.531], [-3.053, 10.128, -11.494], [-6.533, 5.258, -11.106], [0.521, 9.061, -10.986], [3.692, 7.784, -11.059], [-3.525, 3.704, -11.029], [-6.312, 3.483, -9.34], [0.171, 7.346, -9.053], [-2.02, 10.732, -8.989], [-2.113, 3.662, -8.626], [-4.129, 7.11, -8.765], [4.227, 7.237, -8.49], [2.025, 3.51, -8.628], [0.004, 4.931, -8.164], [4.181, 4.76, -8.145], [-2.037, 8.352, -8.128], [-1.956, 1.203, -8.099], [-8.353, 4.714, -8.08], [-4.288, 4.75, -8.009], [2.16, 8.518, -7.972], [-8.341, 4.816, -5.5], [4.17, 4.816, -5.5], [-4.17, 4.816, -5.5], [-2.085, 8.427, -5.5], [-2.085, 1.204, -5.5], [0.0, 4.816, -5.5], [2.085, 8.427, -5.5], [-6.256, 3.612, -4.666], [-4.17, 7.223, -4.666], [-2.085, 3.612, -4.666], [0.0, 7.223, -4.666], [0.0, 0.0, -4.666], [2.085, 3.612, -4.666], [4.17, 7.223, -4.666], [-6.256, 3.612, -2.112], [-4.17, 7.223, -2.112], [-2.085, 3.612, -2.112], [0.0, 7.223, -2.112], [0.0, 0.0, -2.112], [2.085, 3.612, -2.112], [4.17, 7.223, -2.112], [-8.341, 4.816, -1.277], [4.17, 4.816, -1.277], [-4.17, 4.816, -1.277], [-2.085, 8.427, -1.277], [-2.085, 1.204, -1.277], [0.0, 4.816, -1.277], [2.085, 8.427, -1.277], [-8.341, 4.816, 1.277], [4.17, 4.816, 1.277], [-4.17, 4.816, 1.277], [-2.085, 8.427, 1.277], [-2.085, 1.204, 1.277], [0.0, 4.816, 1.277], [2.085, 8.427, 1.277], [-6.256, 3.612, 2.112], [-4.17, 7.223, 2.112], [-2.085, 3.612, 2.112], [0.0, 7.223, 2.112], [0.0, 0.0, 2.112], [2.085, 3.612, 2.112], [4.17, 7.223, 2.112], [-6.256, 3.612, 4.666], [-4.17, 7.223, 4.666], [-2.085, 3.612, 4.666], [0.0, 7.223, 4.666], [0.0, 0.0, 4.666], [2.085, 3.612, 4.666], [4.17, 7.223, 4.666], [-8.341, 4.816, 5.5], [4.17, 4.816, 5.5], [-4.17, 4.816, 5.5], [-2.085, 8.427, 5.5], [-2.085, 1.204, 5.5], [0.0, 4.816, 5.5], [2.085, 8.427, 5.5], [-2.14, 1.188, 8.006], [-0.012, 4.81, 8.011], [-8.316, 4.869, 8.048], [-2.224, 8.341, 8.055], [4.308, 4.74, 8.055], [-4.184, 4.961, 8.059], [2.084, 8.389, 8.06], [-0.007, 0.012, 8.74], [-2.106, 3.597, 8.805], [-0.045, 7.204, 8.863], [-6.246, 3.604, 8.852], [2.083, 3.682, 8.891], [4.186, 7.175, 8.913], [-4.17, 7.215, 9.122], [-0.133, 0.254, 11.197], [-2.049, 3.418, 11.275], [-0.166, 6.959, 11.361], [-6.162, 3.552, 11.365], [1.837, 3.874, 11.392], [4.407, 7.034, 11.437], [2.097, 8.195, 11.877], [-8.323, 4.96, 11.957], [-1.898, 8.721, 12.15], [4.191, 4.612, 12.335], [-4.072, 4.476, 12.424], [-2.068, 1.144, 12.511], [-0.275, 4.737, 12.572], [-3.671, 7.158, 13.418], [2.04, 8.148, 14.033], [-8.374, 5.155, 14.125], [-1.242, 9.353, 14.153], [-3.459, 3.632, 14.423], [3.464, 4.587, 14.414], [-7.366, 3.026, 14.994], [-2.115, 1.527, 14.994], [-1.122, 4.45, 15.005], [-0.063, 7.529, 15.176], [5.149, 6.079, 15.194], [-6.38, 5.944, 15.142], [-4.806, 1.959, 15.506], [2.449, 6.401, 15.577], [1.586, 3.484, 15.494], [0.547, 0.456, 15.55], [-3.623, 5.651, 15.688], [-2.676, 8.491, 15.782], [-5.389, 4.103, 16.161], [-4.902, 7.591, 16.299], [-0.571, 2.602, 16.36], [0.4, 5.52, 16.441], [6.803, 6.958, 16.567], [1.45, 8.548, 16.641], [-3.033, 1.781, 17.195], [-2.023, 4.76, 17.197], [-8.239, 3.601, 17.218], [3.136, 2.892, 17.231], [4.173, 6.074, 17.303], [-1.05, 7.791, 17.384], [-4.182, 3.836, 18.19], [0.982, 1.987, 18.183], [-3.2, 6.868, 18.268], [2.018, 4.977, 18.185], [-2.071, 9.939, 18.315], [3.132, 8.131, 18.282], [-6.828, 4.734, 18.771], [-1.599, 2.937, 18.741], [4.625, 4.134, 18.616], [-0.588, 5.876, 18.73], [5.73, 7.246, 18.776], [0.52, 9.035, 18.78], [-4.664, 5.678, 19.665], [0.557, 3.826, 19.659], [-3.606, 8.702, 19.661], [1.618, 6.865, 19.611], [-0.47, 0.896, 19.762], [-5.663, 2.75, 19.734], [-3.194, 3.521, 20.465], [-8.435, 5.281, 20.44], [-2.202, 6.515, 20.431], [2.997, 4.693, 20.389], [-1.13, 9.538, 20.522], [4.06, 7.781, 20.508], [-1.078, 4.411, 21.37], [-6.239, 6.331, 21.366], [-0.028, 7.453, 21.326], [5.176, 5.6, 21.341], [-7.268, 3.319, 21.45], [-2.111, 1.377, 21.439], [-3.645, 5.394, 22.022], [1.525, 3.491, 21.876], [-2.64, 8.29, 22.029], [2.571, 6.536, 21.846], [0.515, 0.5, 22.048], [-4.657, 2.46, 22.025], [-5.778, 4.503, 22.914], [-0.608, 2.591, 22.847], [-4.708, 7.407, 22.944], [0.426, 5.604, 22.771], [6.704, 6.733, 22.875], [1.482, 8.62, 22.789]]}, "structure_relaxed_in_r2scan": {"lattice_angstrom": [[8.341, 7.223, 0.0], [-10.426, 3.612, 0.0], [2.451, 4.178, 39.477]], "species": ["Si", "Si", "Si", "Si", "Si", "Si", "Ir", "Ir", "Ir", "Ir", "Ir", "Ir", "Ir", "Ir", "Ir", "Ir", "Ir", "Ir", "Si", "Si", "Si", "Si", "Si", "Si", "Si", "Si", "Si", "Si", "Si", "S", "S", "S", "S", "S", "S", "S", "S", "Cd", "Cd", "Cd", "Cd", "Cd", "Cd", "Cd", "S", "S", "S", "S", "S", "S", "S", "Cd", "Cd", "Cd", "Cd", "Cd", "Cd", "Cd", "S", "S", "S", "S", "S", "S", "S", "Cd", "Cd", "Cd", "Cd", "Cd", "Cd", "Cd", "S", "S", "S", "S", "S", "S", "S", "Cd", "Cd", "Cd", "Cd", "Cd", "Cd", "Cd", "S", "S", "S", "S", "S", "S", "S", "Cd", "Cd", "Cd", "Cd", "Cd", "Cd", "Cd", "S", "S", "S", "S", "S", "S", "S", "Cd", "Cd", "Cd", "Cd", "Cd", "Cd", "Cd", "S", "S", "S", "S", "S", "S", "S", "Cd", "Cd", "Cd", "Cd", "Cd", "Cd", "S", "S", "S", "S", "S", "S", "S", "Cd", "Si", "Si", "Si", "Si", "Si", "Ir", "Ir", "Ir", "Ir", "Ir", "Ir", "Ir", "Ir", "Ir", "Ir", "Ir", "Ir", "Si", "Si", "Si", "Si", "Si", "Si", "Si", "Si", "Si", "Si", "Si", "Si", "Ir", "Ir", "Ir", "Ir", "Ir", "Ir", "Ir", "Ir", "Ir", "Ir", "Ir", "Ir", "Si", "Si", "Si", "Si", "Si", "Si", "Si", "Si", "Si", "Si", "Si", "Si", "Ir", "Ir", "Ir", "Ir", "Ir", "Ir", "Ir", "Ir", "Ir", "Ir", "Ir", "Ir", "Si", "Si", "Si", "Si", "Si", "Si"], "cartesian_positions_angstrom": [[-1.342, 9.702, -15.928], [-8.694, 5.353, -15.99], [3.909, 7.861, -15.863], [-3.395, 3.539, -15.929], [2.839, 4.829, -15.688], [-2.331, 6.612, -15.682], [-0.384, 0.858, -15.118], [0.664, 3.725, -14.981], [-3.408, 8.782, -14.844], [-4.565, 5.368, -14.555], [1.884, 7.188, -14.511], [-8.156, 3.596, -14.479], [-7.221, 6.331, -14.394], [4.458, 6.123, -14.319], [-1.911, 4.545, -14.39], [-2.937, 1.758, -14.371], [-0.767, 8.064, -14.307], [-5.583, 2.709, -14.034], [-5.233, 7.54, -13.986], [-0.001, 5.84, -14.028], [-0.833, 2.559, -13.478], [6.547, 7.057, -13.447], [-6.283, 4.696, -12.982], [0.97, 8.878, -12.96], [1.647, 3.378, -12.776], [-2.389, 8.45, -12.671], [-3.204, 5.172, -12.592], [3.01, 6.432, -12.557], [-4.089, 2.14, -12.39], [-2.858, 6.834, -11.25], [1.847, 5.051, -11.362], [0.16, 2.368, -11.568], [-3.142, 10.088, -11.462], [-6.44, 5.351, -10.98], [0.484, 9.077, -10.898], [3.692, 7.8, -11.027], [-3.49, 3.667, -11.019], [-6.345, 3.493, -9.252], [0.098, 7.299, -9.014], [-2.009, 10.745, -8.974], [-2.066, 3.671, -8.669], [-4.136, 7.083, -8.871], [4.24, 7.211, -8.511], [2.141, 3.537, -9.014], [0.07, 4.88, -8.143], [4.224, 4.743, -8.104], [-2.062, 8.377, -8.068], [-1.962, 1.209, -8.074], [-8.373, 4.796, -8.082], [-4.25, 4.736, -7.986], [2.144, 8.465, -7.959], [-8.341, 4.816, -5.5], [4.17, 4.816, -5.5], [-4.17, 4.816, -5.5], [-2.085, 8.427, -5.5], [-2.085, 1.204, -5.5], [0.0, 4.816, -5.5], [2.085, 8.427, -5.5], [-6.256, 3.612, -4.666], [-4.17, 7.223, -4.666], [-2.085, 3.612, -4.666], [0.0, 7.223, -4.666], [0.0, 0.0, -4.666], [2.085, 3.612, -4.666], [4.17, 7.223, -4.666], [-6.256, 3.612, -2.112], [-4.17, 7.223, -2.112], [-2.085, 3.612, -2.112], [0.0, 7.223, -2.112], [0.0, 0.0, -2.112], [2.085, 3.612, -2.112], [4.17, 7.223, -2.112], [-8.341, 4.816, -1.277], [4.17, 4.816, -1.277], [-4.17, 4.816, -1.277], [-2.085, 8.427, -1.277], [-2.085, 1.204, -1.277], [0.0, 4.816, -1.277], [2.085, 8.427, -1.277], [-8.341, 4.816, 1.277], [4.17, 4.816, 1.277], [-4.17, 4.816, 1.277], [-2.085, 8.427, 1.277], [-2.085, 1.204, 1.277], [0.0, 4.816, 1.277], [2.085, 8.427, 1.277], [-6.256, 3.612, 2.112], [-4.17, 7.223, 2.112], [-2.085, 3.612, 2.112], [0.0, 7.223, 2.112], [0.0, 0.0, 2.112], [2.085, 3.612, 2.112], [4.17, 7.223, 2.112], [-6.256, 3.612, 4.666], [-4.17, 7.223, 4.666], [-2.085, 3.612, 4.666], [0.0, 7.223, 4.666], [0.0, 0.0, 4.666], [2.085, 3.612, 4.666], [4.17, 7.223, 4.666], [-8.341, 4.816, 5.5], [4.17, 4.816, 5.5], [-4.17, 4.816, 5.5], [-2.085, 8.427, 5.5], [-2.085, 1.204, 5.5], [0.0, 4.816, 5.5], [2.085, 8.427, 5.5], [-2.119, 1.18, 8.014], [-0.052, 4.839, 8.015], [-8.349, 4.825, 8.045], [-2.225, 8.354, 8.068], [4.278, 4.735, 8.068], [-4.202, 4.95, 8.064], [2.071, 8.396, 8.062], [-0.018, 0.002, 8.828], [-2.127, 3.592, 8.796], [-0.053, 7.221, 8.888], [-6.261, 3.605, 8.855], [2.042, 3.648, 8.81], [4.175, 7.181, 8.871], [-4.183, 7.214, 9.11], [-0.113, 0.245, 11.319], [-2.089, 3.437, 11.282], [-0.177, 7.014, 11.418], [-6.177, 3.581, 11.382], [1.711, 3.816, 11.291], [4.37, 7.12, 11.404], [2.091, 8.256, 11.932], [-8.294, 4.968, 12.035], [-1.958, 8.701, 12.232], [3.954, 4.703, 12.17], [-4.093, 4.504, 12.419], [-2.104, 1.162, 12.513], [-0.295, 4.751, 12.511], [-3.743, 7.182, 13.545], [2.083, 8.201, 14.104], [-8.262, 5.218, 14.224], [-1.225, 9.347, 14.22], [-3.474, 3.683, 14.433], [3.227, 4.752, 14.216], [-7.343, 3.118, 14.999], [-2.175, 1.431, 15.032], [-1.125, 4.308, 15.045], [0.022, 7.634, 15.272], [5.171, 5.615, 15.284], [-6.22, 6.295, 15.059], [-4.836, 2.098, 15.577], [2.495, 6.433, 15.64], [1.568, 3.523, 15.469], [0.529, 0.478, 15.542], [-3.582, 5.625, 15.763], [-2.593, 8.489, 15.9], [-5.522, 4.281, 16.268], [-4.715, 7.485, 16.634], [-0.615, 2.517, 16.405], [0.363, 5.58, 16.418], [6.727, 6.9, 16.53], [1.511, 8.597, 16.706], [-3.047, 1.743, 17.198], [-1.963, 4.685, 17.213], [-8.243, 3.628, 17.19], [3.155, 2.942, 17.166], [4.142, 6.002, 17.388], [-0.945, 7.794, 17.505], [-4.119, 3.865, 18.218], [1.035, 1.954, 18.183], [-3.125, 6.783, 18.331], [2.019, 4.882, 18.157], [-2.028, 9.989, 18.304], [3.187, 8.185, 18.308], [-6.732, 4.778, 18.675], [-1.571, 2.845, 18.752], [4.636, 4.026, 18.744], [-0.553, 5.802, 18.739], [5.745, 7.209, 18.792], [0.606, 9.181, 18.812], [-4.61, 5.666, 19.747], [0.56, 3.784, 19.675], [-3.558, 8.693, 19.655], [1.644, 6.855, 19.554], [-0.465, 0.881, 19.797], [-5.604, 2.767, 19.782], [-3.186, 3.508, 20.472], [-8.382, 5.259, 20.413], [-2.147, 6.504, 20.48], [2.953, 4.658, 20.401], [-1.097, 9.567, 20.527], [4.081, 7.785, 20.551], [-1.095, 4.379, 21.333], [-6.257, 6.3, 21.369], [-0.004, 7.465, 21.247], [5.163, 5.537, 21.317], [-7.23, 3.36, 21.444], [-2.09, 1.407, 21.467], [-3.644, 5.393, 22.058], [1.482, 3.411, 21.894], [-2.612, 8.336, 22.032], [2.572, 6.508, 21.818], [0.537, 0.535, 22.06], [-4.627, 2.5, 22.082], [-5.763, 4.518, 22.955], [-0.621, 2.621, 22.893], [-4.667, 7.398, 22.955], [0.412, 5.601, 22.723], [6.674, 6.728, 22.855], [1.498, 8.605, 22.746]]}}], "notes_on_the_results": {"notes": ["in cell 1 the two interfaces together are rich in the semiconductor's anions, as the search could choose among a face's endings and add atoms; a real contact with fewer to draw on could have another barrier", "the search could add or remove atoms at the chemical potentials given, as if from a reservoir, and the interface energy includes what that gained; had the two crystals been their only source, with pure elements left over, the same cells would give 2.29 J/m², or less if those elements reacted in turn", "the learned potential has this contact's own cell up to 5% from r²SCAN's, so its choice of cells, and the strain energy that the interface energy rests on, are less sure", "the calculated gap is 0.2 to 0.4 eV narrower than the measured one"]}, "run_times": ["structure search with the learned potential PET-MAD (206 atoms): 1,229 s on 16 vCPUs (AMD EPYC).", "r²SCAN relaxation in our DFT code (206 atoms): 734 s on 16 vCPUs (AMD EPYC).", "r²SCAN single point in our DFT code (206 atoms): 744 s on 60 vCPUs (AMD EPYC)."]}